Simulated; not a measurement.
{"step": "C2* → 2 C*", "covered_by": "Al*, 13 in the cell, or 14.3 a nm²", "face": "CoAl(110)", "about": "Part of a network of reactions for the thermal atomic layer deposition of CoAl on itself. The slab was cut from the crystal at rev-vdW-DF2's lattice (a = 2.839 Å), and is 6.2 Å thick, with its lowest 50% of atoms held and Al and Co outermost. It's the face that NiAl and RhAl have lowest in rev-vdW-DF2, and its surface energy is 5% above that of CoAl's own lowest, (210), at the middle of the film's range of chemical potentials. In rev-vdW-DF2's tests of this slab with Cl, CO and an adatom, a finer k-mesh than the energies' moved an energy of adsorption by up to 0.02 eV (0.8%), a wider cell (where the site was the same) by 0.006 eV (0.3%), and more held layers by 0.04 eV (1.9%), where the percentages are of those energies' mean size. The clean slab has no moment in rev-vdW-DF2, but r²SCAN+rVV10 has a magnetic state that is 41 meV an atom lower, which isn't used.", "method": "Plane-wave PAW DFT in our DFT code. rev-vdW-DF2 made the structures and vibrations, from starts that learned potentials proposed, and r²SCAN+rVV10, optB88-vdW and RPBE are single points on those structures. optB88-vdW is close kin to rev-vdW-DF2, so their agreement shows little. RPBE has no dispersion, so it binds large fragments too weakly, to the slab and to each other. A star marks what is adsorbed. Energies are electronic, with no zero-point energy unless they say so. PET-MAD ran with D3 dispersion. The slab is Al32Co32, with its lowest 32 atoms held, in a cell of 0.91 nm² by 22.5 Å, with a dipole correction. Its k-mesh is 2×2 shifted for structures and 3×3 shifted for energies, which are extrapolated from a Gaussian smearing of 0.2 eV. Each energy had a search for lower electronic states. rev-vdW-DF2's also tested for a magnet, and the other methods have spin only where it found one. In a bond or a structure the slab's atoms are marked (s) and the layer's (l), and z is from the slab's highest atom under the layer alone. Atoms count as bonded within 1.22 times the sum of their covalent radii plus 0.1 Å, and hollows of different stacking aren't told apart. Wavenumbers are with the slab held still, so by the reduced mass the stretch of a bond to one of its atoms is too low, by up to about half where that atom is much the lighter. The layer is held still too, so the stretch of a heavy atom's bond to one of its light atoms can be several times too low. The layer serves as the surface. Its atoms stay near their places in the lowest arrangement found in which all touch the slab, and none of the slab's moves by over about 1.8 Å. Each energy is taken against that layer alone. Whatever the equation names is added to the whole layer. Whether such a layer would form, or last at a process's temperature, isn't tested here. Each reactant and product is at its lowest found, in a cell of its own with the whole layer.", "the_layer_alone_in_rev-vdW-DF2": {"copies_by_their_bonds": {"Al to 2 Al and 2 Co": 8, "Al to 2 Al": 3, "no bond to the slab": 2}, "contacts_of_bonding_length_between_copies": {"Al–Al": 30}}, "search": "The learned potential PET-MAD began 18 scans and 40 guesses with the bonds half made, and refined the lowest. DFT tried 2 of its lowest paths, and a lower one may exist. Moves between sites are taken to be faster than the step.", "known_errors": ["Against 15 barriers of small molecules on Ru, Rh, Ir and NiAl, derived from measurements (three are those of functionals that match molecular beams, one of them RPBE), the mean absolute error was 0.41 eV (46% of the mean size) in rev-vdW-DF2, 0.50 (55%) in r²SCAN+rVV10, 0.35 (39%) in optB88-vdW and 0.16 (18%) in RPBE. On average rev-vdW-DF2 put the 7 from the gas 0.56 eV (77%) too low, the 5 splittings on the surface 0.29 eV (31%) too low and the 3 recombinations 0.28 eV (22%) too high. In rev-vdW-DF2, 29 differences between them of over 0.2 eV (0.87 on average) were 58% off, and 86% had the right sign. So rev-vdW-DF2 missed our pass mark (0.2 eV and 25%, with differences under 50% off and 85% right in sign). RPBE met it. Trends between faces are barely tested. No measured case had a halogen, a precursor or a large ligand, or was on Mo or a silicide.", "No measured case had B, Si, P, a bare cluster or a C–C scission, and the error in an energy of formation grows with each atom.", "That check is of clean faces. Among spectators only two values were checked, water's binding among O on Ru and CO's barrier to burning among O on Rh (with 0.44 of a layer, against the measured 0.5), and the mean absolute error was 0.18 eV (20% of the mean size) in rev-vdW-DF2, 0.33 (37%) in r²SCAN+rVV10, 0.18 (21%) in optB88-vdW and 0.27 (30%) in RPBE. These are too few for a pass.", "A lower arrangement may exist. A fragment that is no step's reactant has seldom had such a start.", "Of 161 random states and tops on covered faces, a search twice as long from another seed found one lower by over 0.1 eV for 29 (18%), by 1.12 eV at most, and only a higher one for 25. It found one for 1 of the 2 that had none.", "In 14 random cases with no spin in the narrower cells, VASP's r²SCAN+rVV10 gave the saddles' heights over their two ends within 0.008 eV of this program's on average (1.0% of their mean size), and 0.04 eV at worst."], "outcome": "The top is a saddle that was converged on DFT's forces, with a negative curvature along its mode. DFT relaxations from its two sides gave the structures before and after it. Those could stop at 0.05 eV/Å, so either may be a shelf and no true minimum.", "top_above_the_reactants_eV": {"covered": {"rev-vdW-DF2": 1.0, "r²SCAN+rVV10": 1.25, "optB88-vdW": 0.9, "RPBE": 1.1, "range": "0.35 eV, 33% of their mean size (0.35 eV without RPBE)"}, "clean": {"rev-vdW-DF2": 1.18, "r²SCAN+rVV10": 1.17, "optB88-vdW": 1.28, "RPBE": 1.53}}, "top_above_the_products_eV": {"covered": {"rev-vdW-DF2": 1.75, "r²SCAN+rVV10": 1.81, "optB88-vdW": 1.9, "RPBE": 1.59, "range": "0.31 eV, 18% of their mean size (0.15 eV without RPBE)"}, "clean": {"rev-vdW-DF2": 1.68, "r²SCAN+rVV10": 1.94, "optB88-vdW": 1.67, "RPBE": 1.73}}, "reaction_energy_eV": {"covered": {"rev-vdW-DF2": -0.75, "r²SCAN+rVV10": -0.55, "optB88-vdW": -1.0, "RPBE": -0.49, "range": "0.51 eV, 73% of their mean size (0.45 eV without RPBE)", "signs": "agree"}, "clean": {"rev-vdW-DF2": -0.5, "r²SCAN+rVV10": -0.77, "optB88-vdW": -0.38, "RPBE": -0.2}}, "rise_of_the_top_from_the_clean_face_eV": {"rev-vdW-DF2": 0.17, "r²SCAN+rVV10": 0.46, "optB88-vdW": -0.13, "RPBE": -0.19, "range": "0.65 eV, 274% of their mean size (0.59 eV without RPBE)", "signs": "differ"}, "rates": {"about": "By transition-state theory, at kT/h over the highest in free energy of the top and the two sides, with no tunnelling, diffusion or count of equivalent paths. Where two fragments meet, a constant is per site, and is to be multiplied by both coverages. The adsorbate's atoms vibrate harmonically on a rigid slab, with imaginary modes and those under 50 cm⁻¹ raised to that, which understates the entropy of what is loosely bound. They leave out the layer's own vibrations and the entropy of its arrangements.", "°C": [200, 300, 400], "forward": {"rev-vdW-DF2_zero_point_change_to_the_top_eV": -0.07, "rev-vdW-DF2_prefactor_over_the_top_at_300_°C_per_s": "5.4e+12", "log10_rate_constant_per_s": {"rev-vdW-DF2": [2.9, 4.6, 5.9], "r²SCAN+rVV10": [0.1, 2.4, 3.9], "optB88-vdW": [3.9, 5.4, 6.6], "RPBE": [1.8, 3.7, 5.1], "range": [3.8, 3.0, 2.7], "range_without_RPBE": [3.8, 3.0, 2.7]}}, "backward": {"rev-vdW-DF2_zero_point_change_to_the_top_eV": -0.06, "rev-vdW-DF2_prefactor_over_the_top_at_300_°C_per_s": "1.1e+13", "log10_rate_constant_per_s": {"rev-vdW-DF2": [-5.1, -1.8, 0.4], "r²SCAN+rVV10": [-5.7, -2.4, 0.0], "optB88-vdW": [-6.7, -3.2, -0.7], "RPBE": [-3.4, -0.5, 1.6], "range": [3.3, 2.7, 2.3], "range_without_RPBE": [1.6, 1.4, 1.1]}}}, "in_rev-vdW-DF2": {"apart": {"C2*": "C to 2 Al (×2)", "C*": "C to 4 Al"}, "along_the_path": {"before": {"eV_against_the_top_on_the_structures_mesh": -0.08, "parting_C1–C2_Å": 1.57, "bonded": "C to 4 Al (×2)"}, "top": {"eV_against_the_top_on_the_structures_mesh": 0.0, "parting_C1–C2_Å": 1.91, "bonded": "C to 4 Al (×2)"}, "after": {"eV_against_the_top_on_the_structures_mesh": -1.29, "parting_C1–C2_Å": 2.94, "bonded": "C to 4 Al (×2)"}}, "at_the_top": {"bonds_to_the_slab_Å": {"C1–Al(l)": [2.0, 2.02, 2.05, 2.09], "C2–Al(l)": [1.95, 1.98, 2.07, 2.17]}, "own_bonds_Å": {"C1–C2": 1.91}, "bader_charge_e": -4.59, "bader_charges_e": {"C1": -2.35, "C2": -2.24}, "work_function_eV": {"the_layer_alone": 4.09, "with_it": 4.02}, "wavenumbers_cm-1": "162i 324 375 412 561 691", "structure_Å": "C1 0.00 0.00 3.35; C2 -0.55 1.82 3.18; Al(l) 1.68 -1.13 3.32; Al(l) -1.93 0.47 3.59; Al(l) 0.81 1.08 1.81; Al(l) -0.60 -1.35 1.86; Al(l) 0.41 3.52 3.26; Al(l) -2.00 2.93 2.01"}}, "doubts": ["Some of these results are doubtful; see the notes after them."], "notes_on_the_results": {"doubts": ["In rev-vdW-DF2 1 of 5 starts of C2* didn't stay as they were. The lowest of those moved an atom of the surface by 2.5 Å, 0.48 eV below the given state, which may be short-lived.", "C2* on the clean face had the program's warning on its electronic state: unconfirmed nonmagnetic state.", "C* moves an atom of the slab or the layer by 0.91 Å, so it doesn't simply lie on the face as that was cut.", "The top moves an atom of the slab or the layer by 1.24 Å, so it doesn't simply lie on the face as that was cut.", "The clean face's top moves an atom of the slab by 0.88 Å, so it doesn't simply lie on the face as that was cut."]}, "run_times": ["a search for a fragment's layers with the learned potential PET-MAD (84 atoms): 1,540 s on 16 vCPUs (AMD EPYC).", "anneals by molecular dynamics, and relaxations with a learned potential, and not DFT (77 atoms): 107 s on one shared H100.", "relaxations with a learned potential, and not DFT (77 atoms): 1 s on one shared H100.", "rev-vdW-DF2 relaxation of a slab in our DFT code, 5 runs (77 atoms): 40 to 67 s each on 16 vCPUs (AMD EPYC).", "rev-vdW-DF2 single point on a slab in our DFT code, with a search for lower electronic states, 3 runs (77 to 79 atoms): 17 to 524 s each on 16 vCPUs (AMD EPYC).", "a search for a fragment's poses with the learned potential PET-MAD (79 atoms): 134 s on 16 vCPUs (AMD EPYC).", "a search for a step's saddles with the learned potential PET-MAD (79 atoms): 1,146 s on 16 vCPUs (AMD EPYC).", "rev-vdW-DF2 search for a saddle and its ends in our DFT code, with the learned potential PET-MAD choosing the steps (79 atoms): 274 s on 16 vCPUs (AMD EPYC).", "r²SCAN+rVV10 single point on a slab in our DFT code, with a search for lower electronic states, 2 runs (77 to 79 atoms): 118 to 134 s each on 16 vCPUs (AMD EPYC, Intel Xeon).", "optB88-vdW single point on a slab in our DFT code, with a search for lower electronic states, 2 runs (77 to 79 atoms): 22 to 40 s each on 16 vCPUs (AMD EPYC).", "RPBE single point on a slab in our DFT code, with a search for lower electronic states, 2 runs (77 to 79 atoms): 22 to 25 s each on 16 vCPUs (AMD EPYC).", "rev-vdW-DF2 force constants of an adsorbate by finite differences in our DFT code (79 atoms): 153 s on 16 vCPUs (AMD EPYC)."]}